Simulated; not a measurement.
{"formula": "NaPb2InCl8", "space_group": "P2/m", "property": "effective masses", "method": {"name": "r²SCAN+rVV10 without spin–orbit coupling or phonons, as the bare bands' conductivity masses, averaged over each edge's carriers at 300 K", "program": "The DFT code and BoltzTraP2 26.3.1", "known_error": "Without spin–orbit coupling, masses in compounds of Tl, Pb, Bi, Po or At can be far off, and in our tests on two lead chalcogenides were about four times the measured ones or more."}, "notes": ["A carrier's mass is the harmonic mean over directions.", "The distance to the next band is the least at one k-point, among the states within 0.1 eV of the edge.", "Spin–orbit coupling on its heavy atoms can change the masses markedly.", "Coordinates of k are in the reciprocal axes of the conventional cell.", "The remaining notes are on the crystal's structure and ground state.", "Without spin–orbit coupling, the gap in r²SCAN+rVV10 of a halide of Tl or Pb is typically about 10% too narrow.", "With spin–orbit coupling a gap in r²SCAN+rVV10 is usually too narrow, so it needn't be nearer the real one than the gap without."], "structure": {"cell": {"a": 6.276, "b": 8.246, "c": 6.565, "beta": 90.41}, "sites": [["Na", "1a", 0, 0, 0], ["Pb", "2l", 0.5, 0.2505, 0.5], ["In", "1b", 0, 0.5, 0], ["Cl", "2m", 0.2545, 0, 0.6574], ["Cl", "2n", 0.2128, 0.5, 0.6747], ["Cl", "4o", 0.2338, 0.2736, 0.1371]], "relaxed_in": "r²SCAN+rVV10", "starting_structure": "a calculated one from the Alexandria database"}, "values": {"electron_mass_mₑ": 1.6, "electron_masses_by_direction_mₑ": {"at 7° from [10−1]": 1.1, "at 4° from [101]": 1.2, "along b": 6.0}, "electron_density_of_states_mass_mₑ": 3.2, "effective_density_of_conduction_states_at_300_K_per_cm3": 1.5e+20, "conduction_bottom_at": "near k = (0.33, 0, 0.33)", "distance_to_the_next_conduction_band_eV": 1.19, "hole_mass_mₑ": 1.0, "hole_masses_by_direction_mₑ": {"at 16° from [101]": 0.5, "at 18° from [10−1]": 1.8, "along b": 3.0}, "hole_density_of_states_mass_mₑ": 1.3, "effective_density_of_valence_states_at_300_K_per_cm3": 3.8e+19, "valence_top_at": "zone-boundary point k = (0.5, 0, 0)", "distance_to_the_next_valence_band_eV": 0.29}, "ground_state": {"method": "r²SCAN+rVV10", "program": "dft", "energy_above_hull_meV_per_atom": 55, "magnetic_order": "none"}, "run_times": {"this_property": ["r²SCAN+rVV10 single point with band energies, 5 runs (12 atoms, 36 k-points): from 8 s (bands at 53 k-points) to 22 s (bands at 320 k-points) on 16 vCPUs, summing to 72 s.", "r²SCAN+rVV10 single point with band energies (12 atoms, 36 k-points, bands at 1 k-point): 14 s on 4 vCPUs (Intel Xeon).", "BoltzTraP2, band interpolation and Boltzmann transport (12 atoms, 3 bands, 562 irreducible k-points): 5 s on 4 vCPUs (AMD EPYC).", "Together these used 20 vCPU-minutes."]}}